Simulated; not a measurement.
{"formula": "MgAl2Te4", "space_group": "P-42m", "property": "electric field gradients and quadrupole couplings", "method": {"name": "r²SCAN+rVV10", "program": "dft", "known_error": "In our tests on 74 crystals, 83 quadrupole couplings of various elements lay typically 10% from the measured ones, and within 25% four times in five, though small ones can be far off."}, "notes": ["The gradients are for atoms at rest. Vzz is the tensor's principal value of largest size. A coupling is the size of eQVzz/h, for the isotope's tabulated quadrupole moment Q (Stone, IAEA, INDC(NDS)-0833, 2021).", "Spin–orbit coupling is left out, which can move the gradients at and beside Te. In our tests it moved some heavy elements' by next to nothing, and Bi's in Bi₂Se₃ by over half.", "The remaining notes are on the crystal's structure and ground state.", "The gap in r²SCAN+rVV10 is typically 20 to 30% too narrow, by our tests.", "With spin–orbit coupling a gap in r²SCAN+rVV10 is usually too narrow, so it needn't be nearer the real one than the gap without."], "caution": "The crystal's structure or ground state is in some doubt; see the notes after the results.", "structure": {"cell": {"a": 5.962, "c": 6.309}, "sites": [["Mg", "1a", 0, 0, 0], ["Al", "2f", 0.5, 0, 0.5], ["Te", "4n", 0.2708, 0.2708, 0.2485]], "relaxed_in": "r²SCAN+rVV10", "starting_structure": "a calculated one from the Alexandria database"}, "values": {"sites": {"Mg": {"Vzz_1e21_V_per_m2": -0.35, "asymmetry": 0.0, "isotope": "25Mg", "quadrupole_coupling_size_MHz": 1.7, "highest_NQR_line_MHz": 0.511}, "Al": {"Vzz_1e21_V_per_m2": -0.25, "asymmetry": 0.37, "Vzz_axis": "at right angles to c", "isotope": "27Al", "quadrupole_coupling_size_MHz": 0.894, "highest_NQR_line_MHz": 0.261}, "Te": {"Vzz_1e21_V_per_m2": -28.6, "asymmetry": 0.67}}}, "ground_state": {"method": "r²SCAN+rVV10", "program": "dft", "energy_above_hull_meV_per_atom": 17, "magnetic_order": "none"}, "notes_on_the_results": {"notes": ["By Löwdin's projections, Al's p orbital along the axis of Vzz holds 0.60 electrons, and the two across it 0.61 each on average. These counts move charge from anions to cations, so they compare only between sites with like neighbours, and to about 0.03 electron. In our tests an imbalance of under 0.2 electron followed the gradient poorly.", "The remaining notes are on the crystal's structure and ground state.", "The crystal lies 17 meV per atom above another structure of this formula, one built by analogy with a form of ZnAl₂Te₄, in space group I-4."]}, "run_times": {"this_property": ["r²SCAN+rVV10 single point with electric field gradients (7 atoms, 192 k-points): 14 s on 4 vCPUs (AMD EPYC).", "r²SCAN+rVV10 single point (7 atoms, 192 k-points): 19 s on 4 vCPUs (AMD EPYC).", "Together these used 2.2 vCPU-minutes."]}}